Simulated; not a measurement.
{"molecule": "TiCl2(NH2)2", "what": "How diamidodichlorotitanium ionises, takes up an electron and breaks into ions, in the gas", "formula": "H4Cl2N2Ti", "ligands": {"NH2": "amido"}, "about": "Each species is calculated as one molecule in vacuum, in its lowest form found. Molecules are chosen to fill series, and some have never been made.", "series": ["The ions of MCl2(NH2)2, in the gas", "The ions of TiCl2X2, in the gas", "The ions of TiClₙ(NH2)2, in the gas", "The ions of TiCl₄₋ₙ(NH2)ₙ, in the gas", "The ions of TiCl2(NH2)ₙ, in the gas", "Ions by the loss of Cl from MCl2(NH2)2, in the gas", "Ions by the loss of Cl from TiCl2X2, in the gas", "Ions by the loss of Cl from TiCl₄₋ₙ(NH2)ₙ, in the gas", "Ions by the loss of Cl from TiCl2(NH2)ₙ, in the gas", "Ions by the loss of NH2 from MCl2(NH2)2, in the gas", "Ions by the loss of X from TiCl2X2, in the gas", "Ions by the loss of NH2 from TiClₙ(NH2)2, in the gas", "Ions by the loss of NH2 from TiCl₄₋ₙ(NH2)ₙ, in the gas"], "method": {"program": "PySCF 2.15.1, with density fitting. Our own code converges most of its orbitals, by direct minimisation, moves the atoms, and does some of its sums in a faster order.", "structures": "Relaxed in ωB97X-D3(BJ) and def2-TZVP (def2-SVP on C and H past 12 atoms), with core potentials beyond Kr, and with diffuse s and p functions for an anion. Differences of its forces gave the harmonic vibrations. Hirshfeld's charges and spins rest on spherical, spin-restricted Hartree–Fock atoms in their ground configurations, with fractional fillings.", "search": "A neutral's shapes, conformers and spins were searched with the learned potential OrbMol-v2, and then with DFT. Each ion was relaxed in its likely spins, first in def2-SVP, from the neutral's structure, from forms that the potential proposed and, with up to 8 atoms, from stretched and bent ones. It's the lowest form that any start reached, even if its bonds changed. Other isomers weren't searched for, and may lie lower.", "energies": "Differences of single points on those structures, with all electrons and scalar relativity (X2C), in x2c-TZVPPall with diffuse s, p and d functions (on H, x2c-TZVPall with a diffuse s). Each electronic state is the lowest found in ωB97X-D3(BJ), and the other methods start from it. Open shells are unrestricted, and so is a singlet where that was found to lower it. The main method is ωB97M-V, whose VV10 term is added after convergence, and B2GP-PLYP is a double hybrid. Each species has the spin that is lowest in ωB97M-V, unless all three other functionals put another lower. PBE0, and r²SCAN more so, tend to spread a hole or an extra electron too widely, which makes such ions too stable. An anion counts only if it holds its electron, in ωB97M-V and at its own structure, since the energy of one that doesn't depends on the basis.", "CCSD(T)": "On BHandHLYP's determinant of the same state, in x2c-QZVPPall with diffuse s to f functions (on H, x2c-TZVPPall with diffuse s and p). The empty orbitals are cut to the natural ones with fillings over about 10⁻⁴, and MP2 adds the rest. The valence is correlated, with the outer core of groups 1 to 12 and the filled d shell of groups 13 and 14. It isn't extrapolated to a complete basis.", "shared_terms": "Every method's value includes the same spin–orbit shift, from two-component X2C with Boettger's screening, in a split-valence basis, with 30% exact and 70% non-collinear Slater exchange, whose spin part is scaled where a transition metal's spin would otherwise change. In tests that scaling itself lowered a state by up to 0.14 eV (2% of an ionisation energy), and which states had it isn't recorded. The shift can also miss much of a degenerate level's lowering, which matters most in small radicals of heavy metals. Adiabatic values and thresholds are for 0 K, with the same unscaled zero-point energies. Vertical ones have none. An affinity is positive where the anion lies below the neutral.", "neutrals_whose_search_was_refined_in_PBE0-D3(BJ)_in_dft": ["TiCl2(NH2)2", "TiCl(NH2)2", "TiCl2(NH2)", "NH2"]}, "checks_against_measurements": ["On 24 measured vertical ionisation energies of transition metals' compounds (d⁰ and d¹⁰ halides and oxides, metallocenes and two carbonyls), ωB97M-V is off by a mean of 0.22 eV (2.3%), which passes the limit of 5% that was set beforehand, as do its trends. It had no case like this one, so this counts as unchecked.", "On 23 measured adiabatic ionisation energies of transition metals' compounds (small oxides, carbonyls, Cp compounds and three monofluorides), ωB97M-V is off by a mean of 0.22 eV (2.9%), which passes the limit of 5% that was set beforehand, as do its trends. It had no case like this one, so this counts as unchecked.", "On 36 measured adiabatic electron affinities of transition metals' compounds (mostly oxides and carbonyls, with only two halides), ωB97M-V is off by a mean of 0.20 eV (9.8%), which passes the limit of 12% that was set beforehand, as do its trends. It had no case like this one, so this counts as unchecked.", "On 14 measured vertical detachment energies (two thirds of them of metal halides' closed-shell anions), ωB97M-V is off by a mean of 0.13 eV (2.7%), but that is too few to judge. It gave no value for 1 more. Its mean signed error is -2.0%, and its largest is 0.22 eV. Its differences between related molecules are 17% off, and 5 of the 5 that are clearly not zero have the right sign. The other methods' mean errors are PBE0-D3(BJ) 11.1% on 14, r²SCAN-D4 15.0% on 14, B2GP-PLYP-D3(BJ) 5.4% on 14, CCSD(T) 1.2% on 14.", "On 16 measured thresholds of dissociative ionisation (of halomethanes, three hydrides and three carbonyls), ωB97M-V is off by a mean of 0.25 eV (2.1%), which passes the limit of 3% that was set beforehand, as do its trends. It had no case like this one, so this counts as unchecked.", "Vertical affinities and the other thresholds have no check of their own."], "check_of_the_search": "120 of these molecules, of up to 25 atoms, were drawn at random and calculated again from other starts, with twice the search. Of 63 main-group ones, 59 kept their ionisation energies and adiabatic affinity within 0.05 eV (about 0.5% of an ionisation energy), and in 1 a value changed by over 0.2 eV or only one search found the ion. Of 57 with a transition metal, 54 kept their ionisation energies and adiabatic affinity within 0.05 eV (about 0.5% of an ionisation energy), and in none a value changed by over 0.2 eV or only one search found the ion.", "check_in_a_second_code": "Psi4 1.11 repeated ωB97M-V's single points for 56 small molecules drawn at random, from its own first guess and with no search for the electronic state. Of 99 adiabatic ionisation energies and affinities, 88 agree within 0.02 eV (about 0.2% of an ionisation energy, or 1% of an affinity), and 9 differ by over 0.1 eV. In 8 of those Psi4's total energies are the higher, as they would be if it stopped in a higher state. The median difference is 0.3 meV. ", "doubts": ["Some of these results are doubtful; see the notes after them."], "ionisation": {"vertical_ionisation_energy": {"eV": {"ωB97M-V": 9.96, "PBE0-D3(BJ)": 9.71, "r²SCAN-D4": 9.53, "B2GP-PLYP-D3(BJ)": 9.85, "CCSD(T)": 9.93}, "agreement": "They agree on its sign, and span 0.43 eV (4% of ωB97M-V's).", "of_which_eV": {"spin–orbit": 0.0}}, "adiabatic_ionisation_energy": {"eV": {"ωB97M-V": 9.2, "PBE0-D3(BJ)": 8.99, "r²SCAN-D4": 8.86, "B2GP-PLYP-D3(BJ)": 9.18, "CCSD(T)": 9.18}, "agreement": "They agree on its sign, and span 0.34 eV (4% of ωB97M-V's).", "of_which_eV": {"zero-point": -0.01, "spin–orbit": 0.0}}, "the_ion's_relaxation_from_the_neutral's_structure_in_ωB97M-V_eV": -0.74, "the_orbital_that_is_emptied_in_ωB97M-V": {"percent_on": {"N 2p": 72, "Cl 3p": 19, "Ti 3d": 8}, "rms_radius_Å": 1.7, "without_that_electron_it_is_a": "doublet"}}, "attachment": {"vertical_electron_affinity": {"eV": {"ωB97M-V": 1.0, "PBE0-D3(BJ)": 0.84, "r²SCAN-D4": 0.53, "B2GP-PLYP-D3(BJ)": 0.69, "CCSD(T)": 0.78}, "agreement": "They agree on its sign, and span 0.47 eV (47% of ωB97M-V's).", "of_which_eV": {"spin–orbit": 0.0}}, "adiabatic_electron_affinity": {"eV": {"ωB97M-V": 1.76, "PBE0-D3(BJ)": 1.54, "r²SCAN-D4": 1.21, "B2GP-PLYP-D3(BJ)": 1.43, "CCSD(T)": 1.48}, "agreement": "They agree on its sign, and span 0.55 eV (31% of ωB97M-V's).", "of_which_eV": {"zero-point": 0.05, "spin–orbit": 0.0}}, "anion's_vertical_detachment_energy": {"eV": {"ωB97M-V": 2.23, "PBE0-D3(BJ)": 2.01, "r²SCAN-D4": 1.6, "B2GP-PLYP-D3(BJ)": 1.84, "CCSD(T)": 1.93}, "agreement": "They agree on its sign, and span 0.63 eV (28% of ωB97M-V's).", "of_which_eV": {"spin–orbit": 0.0}}, "the_ion's_relaxation_from_the_neutral's_structure_in_ωB97M-V_eV": -0.7, "the_extra_electron's_orbital_in_the_relaxed_anion_in_ωB97M-V": {"percent_on": {"Ti 3d": 80, "Cl 3p": 8, "H 1s": 4, "beyond the free atoms' filled and partly filled shells": 7}, "rms_radius_Å": 1.2, "without_that_electron_it_is_a": "singlet"}}, "breaking": {"a_threshold_is": "The least energy that an electron has to bring, for two parts at rest in their lowest forms. An ion can appear later than that, since no barrier or rate of breaking is calculated, and attachment happens only at the molecule's resonances, which aren't calculated either. A negative threshold means that the step gives out energy. To break a bond into neutrals or an ion pair, an electron usually has to excite the molecule first, which can take several eV more than the energy given. Only the breaks that are listed were calculated, and another, such as one within a ligand or the loss of H2 or HX, may need less.", "breaks": [{"parts": [{"species": "TiCl(NH2)2", "name": "diamidochlorotitanium", "spins": {"TiCl(NH2)2": "doublet", "TiCl(NH2)2⁺": "singlet", "TiCl(NH2)2⁻": "triplet"}, "in_ωB97M-V_eV": {"adiabatic ionisation energy": 7.37, "adiabatic electron affinity": 0.57}}, {"species": "Cl", "name": "chlorine atom", "spins": {"Cl": "doublet", "Cl⁺": "triplet", "Cl⁻": "singlet"}, "in_ωB97M-V_eV": {"adiabatic ionisation energy": 12.99, "adiabatic electron affinity": 3.59}}], "thresholds": [{"bond dissociation energy at 0 K": "TiCl2(NH2)2 → TiCl(NH2)2 + Cl", "eV": {"ωB97M-V": 4.07, "PBE0-D3(BJ)": 4.19, "r²SCAN-D4": 4.49, "B2GP-PLYP-D3(BJ)": 4.36, "CCSD(T)": 4.36}, "agreement": "They agree on its sign, and span 0.42 eV (10% of ωB97M-V's).", "of_which_eV": {"zero-point": -0.07, "spin–orbit": -0.04}}, {"dissociative ionisation": "e⁻ + TiCl2(NH2)2 → TiCl(NH2)2⁺ + Cl + 2 e⁻", "eV": {"ωB97M-V": 11.44, "PBE0-D3(BJ)": 11.42, "r²SCAN-D4": 11.49, "B2GP-PLYP-D3(BJ)": 11.44, "CCSD(T)": 11.54}, "agreement": "They agree on its sign, and span 0.12 eV (1% of ωB97M-V's).", "of_which_eV": {"zero-point": -0.02, "spin–orbit": -0.04}, "dissociation_energy_of_TiCl2(NH2)2⁺_into_these_in_ωB97M-V_eV": 2.23}, {"dissociative ionisation": "e⁻ + TiCl2(NH2)2 → TiCl(NH2)2 + Cl⁺ + 2 e⁻", "eV": {"ωB97M-V": 17.06, "PBE0-D3(BJ)": 17.17, "r²SCAN-D4": 17.51, "B2GP-PLYP-D3(BJ)": 17.25, "CCSD(T)": 17.26}, "agreement": "They agree on its sign, and span 0.45 eV (3% of ωB97M-V's).", "of_which_eV": {"zero-point": -0.07, "spin–orbit": -0.01}, "dissociation_energy_of_TiCl2(NH2)2⁺_into_these_in_ωB97M-V_eV": 7.85}, {"dissociative attachment": "e⁻ + TiCl2(NH2)2 → TiCl(NH2)2⁻ + Cl", "eV": {"ωB97M-V": 3.51, "PBE0-D3(BJ)": 3.67, "r²SCAN-D4": 4.08, "B2GP-PLYP-D3(BJ)": 3.89, "CCSD(T)": 3.88}, "agreement": "They agree on its sign, and span 0.57 eV (16% of ωB97M-V's).", "of_which_eV": {"zero-point": -0.13, "spin–orbit": -0.04}, "dissociation_energy_of_TiCl2(NH2)2⁻_into_these_in_ωB97M-V_eV": 5.26}, {"dissociative attachment": "e⁻ + TiCl2(NH2)2 → TiCl(NH2)2 + Cl⁻", "eV": {"ωB97M-V": 0.49, "PBE0-D3(BJ)": 0.68, "r²SCAN-D4": 0.92, "B2GP-PLYP-D3(BJ)": 0.86, "CCSD(T)": 0.84}, "agreement": "They agree on its sign, and span 0.43 eV (88% of ωB97M-V's).", "of_which_eV": {"zero-point": -0.07, "spin–orbit": 0.0}, "dissociation_energy_of_TiCl2(NH2)2⁻_into_these_in_ωB97M-V_eV": 2.24}, {"ion pair": "e⁻ + TiCl2(NH2)2 → TiCl(NH2)2⁺ + Cl⁻ + e⁻", "eV": {"ωB97M-V": 7.85, "PBE0-D3(BJ)": 7.9, "r²SCAN-D4": 7.92, "B2GP-PLYP-D3(BJ)": 7.93, "CCSD(T)": 8.01}, "agreement": "They agree on its sign, and span 0.16 eV (2% of ωB97M-V's).", "of_which_eV": {"zero-point": -0.02, "spin–orbit": 0.0}}]}, {"parts": [{"species": "TiCl2(NH2)", "name": "amidodichlorotitanium", "spins": {"TiCl2(NH2)": "doublet", "TiCl2(NH2)⁺": "singlet", "TiCl2(NH2)⁻": "triplet"}, "in_ωB97M-V_eV": {"adiabatic ionisation energy": 8.26, "adiabatic electron affinity": 1.32}}, {"species": "NH2", "name": "amino radical", "spins": {"NH2": "doublet", "NH2⁺": "triplet", "NH2⁻": "singlet"}, "in_ωB97M-V_eV": {"adiabatic ionisation energy": 11.11, "adiabatic electron affinity": 0.67}}], "thresholds": [{"bond dissociation energy at 0 K": "TiCl2(NH2)2 → TiCl2(NH2) + NH2", "eV": {"ωB97M-V": 3.27, "PBE0-D3(BJ)": 3.33, "r²SCAN-D4": 3.51, "B2GP-PLYP-D3(BJ)": 3.54, "CCSD(T)": 3.6}, "agreement": "They agree on its sign, and span 0.33 eV (10% of ωB97M-V's).", "of_which_eV": {"zero-point": -0.18, "spin–orbit": 0.0}}, {"dissociative ionisation": "e⁻ + TiCl2(NH2)2 → TiCl2(NH2)⁺ + NH2 + 2 e⁻", "eV": {"ωB97M-V": 11.53, "PBE0-D3(BJ)": 11.42, "r²SCAN-D4": 11.35, "B2GP-PLYP-D3(BJ)": 11.45, "CCSD(T)": 11.6}, "agreement": "They agree on its sign, and span 0.25 eV (2% of ωB97M-V's).", "of_which_eV": {"zero-point": -0.14, "spin–orbit": 0.0}, "dissociation_energy_of_TiCl2(NH2)2⁺_into_these_in_ωB97M-V_eV": 2.33}, {"dissociative ionisation": "e⁻ + TiCl2(NH2)2 → TiCl2(NH2) + NH2⁺ + 2 e⁻", "eV": {"ωB97M-V": 14.38, "PBE0-D3(BJ)": 14.42, "r²SCAN-D4": 14.6, "B2GP-PLYP-D3(BJ)": 14.62, "CCSD(T)": 14.73}, "agreement": "They agree on its sign, and span 0.35 eV (2% of ωB97M-V's).", "of_which_eV": {"zero-point": -0.24, "spin–orbit": 0.0}, "dissociation_energy_of_TiCl2(NH2)2⁺_into_these_in_ωB97M-V_eV": 5.17}, {"dissociative attachment": "e⁻ + TiCl2(NH2)2 → TiCl2(NH2)⁻ + NH2", "eV": {"ωB97M-V": 1.95, "PBE0-D3(BJ)": 2.1, "r²SCAN-D4": 2.44, "B2GP-PLYP-D3(BJ)": 2.36, "CCSD(T)": 2.44}, "agreement": "They agree on its sign, and span 0.49 eV (25% of ωB97M-V's).", "of_which_eV": {"zero-point": -0.22, "spin–orbit": 0.0}, "dissociation_energy_of_TiCl2(NH2)2⁻_into_these_in_ωB97M-V_eV": 3.71}, {"dissociative attachment": "e⁻ + TiCl2(NH2)2 → TiCl2(NH2) + NH2⁻", "eV": {"ωB97M-V": 2.6, "PBE0-D3(BJ)": 2.79, "r²SCAN-D4": 2.98, "B2GP-PLYP-D3(BJ)": 2.89, "CCSD(T)": 2.88}, "agreement": "They agree on its sign, and span 0.38 eV (15% of ωB97M-V's).", "of_which_eV": {"zero-point": -0.19, "spin–orbit": 0.0}, "dissociation_energy_of_TiCl2(NH2)2⁻_into_these_in_ωB97M-V_eV": 4.36}, {"ion pair": "e⁻ + TiCl2(NH2)2 → TiCl2(NH2)⁺ + NH2⁻ + e⁻", "eV": {"ωB97M-V": 10.86, "PBE0-D3(BJ)": 10.88, "r²SCAN-D4": 10.82, "B2GP-PLYP-D3(BJ)": 10.81, "CCSD(T)": 10.88}, "agreement": "They agree on its sign, and span 0.07 eV (1% of ωB97M-V's).", "of_which_eV": {"zero-point": -0.15, "spin–orbit": 0.0}}]}], "notes": ["In ωB97M-V the lowest dissociative ionisation here is e⁻ + TiCl2(NH2)2 → TiCl(NH2)2⁺ + Cl + 2 e⁻, at 11.44 eV. Another is lower in r²SCAN-D4.", "In ωB97M-V the lowest dissociative attachment here is e⁻ + TiCl2(NH2)2 → TiCl(NH2)2 + Cl⁻, at 0.49 eV. It's the lowest in the other methods too."]}, "structures": [{"species": "TiCl2(NH2)2", "spin": "singlet", "in_ωB97X-D3(BJ)": {"parts": [{"part": "Ti", "count": 1, "Hirshfeld_charge_e": 0.51}, {"part": "Cl", "count": 2, "distances_Å": {"Ti–Cl": 2.209}, "Hirshfeld_charge_e": -0.19}, {"part": "NH2", "count": 2, "distances_Å": {"Ti–N": 1.854}, "Hirshfeld_charge_e": -0.07}], "angles_degrees": {"Cl–Ti–Cl": [112], "Cl–Ti–N": [109, 110], "N–Ti–N": [106]}, "zero_point_energy_eV": 1.44, "atoms_Å": "Ti 0.000 0.000 0.000; Cl 1.950 0.390 -0.962; Cl -1.511 1.531 -0.501; N 0.222 -0.060 1.840; H 0.561 0.732 2.372; H 0.035 -0.850 2.439; N -0.629 -1.669 -0.488; H -0.044 -2.407 -0.856; H -1.610 -1.893 -0.588"}}, {"species": "TiCl2(NH2)2⁺", "spin": "doublet", "⟨S²⟩_in_ωB97M-V": 0.79, "starts_relaxed": {"by the learned potential": 28, "by DFT": 3}, "in_ωB97X-D3(BJ)": {"parts": [{"part": "Ti", "count": 1, "Hirshfeld_charge_e": 0.6, "Hirshfeld_spin": -0.13}, {"part": "Cl", "count": 2, "distances_Å": {"Ti–Cl": 2.136}, "Hirshfeld_charge_e": -0.04, "Hirshfeld_spin": 0.01}, {"part": "NH2", "count": 1, "distances_Å": {"Ti–N": 2.022}, "Hirshfeld_charge_e": 0.33, "Hirshfeld_spin": 0.8}, {"part": "NH2", "count": 1, "distances_Å": {"Ti–N": 1.849}, "Hirshfeld_charge_e": 0.14, "Hirshfeld_spin": 0.3}], "angles_degrees": {"Cl–Ti–Cl": [122], "Cl–Ti–N": [107, 112], "N–Ti–N": [93]}, "zero_point_energy_eV": 1.43, "atoms_Å": "Ti 0.000 0.000 0.000; Cl 1.466 -0.046 1.553; Cl 0.540 -0.047 -2.067; N -1.251 -1.556 0.318; H -1.426 -1.992 1.226; H -1.844 -1.986 -0.395; N -1.310 1.260 0.340; H -1.484 1.684 1.249; H -1.902 1.685 -0.371"}}, {"species": "TiCl2(NH2)2⁻", "spin": "doublet", "⟨S²⟩_in_ωB97M-V": 0.75, "starts_relaxed": {"by the learned potential": 28, "by DFT": 2}, "in_ωB97X-D3(BJ)": {"parts": [{"part": "Ti", "count": 1, "Hirshfeld_charge_e": 0.3, "Hirshfeld_spin": 0.9}, {"part": "Cl", "count": 2, "distances_Å": {"Ti–Cl": 2.354}, "Hirshfeld_charge_e": -0.39, "Hirshfeld_spin": 0.03}, {"part": "NH2", "count": 2, "distances_Å": {"Ti–N": 1.943}, "Hirshfeld_charge_e": -0.26, "Hirshfeld_spin": 0.02}], "angles_degrees": {"Cl–Ti–Cl": [110], "Cl–Ti–N": [109, 111], "N–Ti–N": [106]}, "zero_point_energy_eV": 1.386, "atoms_Å": "Ti 0.000 0.000 0.000; Cl 2.141 0.280 -0.936; Cl -1.426 1.748 -0.670; N 0.079 -0.028 1.941; H 0.014 0.792 2.530; H 0.381 -0.815 2.501; N -0.696 -1.730 -0.545; H -0.500 -2.175 -1.433; H -1.447 -2.228 -0.085"}}], "notes_on_the_results": {"doubts": ["ωB97M-V is 0.48 eV from CCSD(T) for e⁻ + TiCl2(NH2)2 → TiCl2(NH2)⁻ + NH2 (and over 0.35 eV for 2 more thresholds), so the main value is unsure.", "CCSD(T) is unsure, since its triples move it by 0.79 eV for e⁻ + TiCl2(NH2)2 → TiCl2(NH2)⁻ + NH2 (and over 0.6 eV for the anion's vertical detachment energy and 3 more thresholds).", "In the reference determinant of B2GP-PLYP-D3(BJ), TiCl2(NH2)2⁺ is a mixture of spins (⟨S²⟩ is 0.90, against 0.75 for a pure doublet), which makes B2GP-PLYP-D3(BJ) less sure.", "The singlet of TiCl(NH2)2⁻ lies too close to its triplet to be sure of its spin."]}, "run_times": ["ωB97X-D3(BJ) relaxations of a neutral species, with its vibrations, and its single points in four functionals and with spin–orbit coupling, and its ions at that structure, its Hartree–Fock orbitals and its dipole in small fields, in PySCF, 5 runs (1 to 9 atoms): 20 to 1,124 s each on 4 vCPUs (AMD EPYC).", "CCSD(T) in a quadruple-zeta basis, in PySCF, 18 runs (6 to 9 atoms): 106 to 2,413 s each on 16 vCPUs (AMD EPYC, Intel Xeon).", "search over the ions' shapes, conformers and spins, with the learned potential OrbMol-v2, 4 runs (3 to 9 atoms): 16 to 46 s each on 4 vCPUs (AMD EPYC).", "ωB97X-D3(BJ) relaxations of a cation, with its vibrations, and its single points in four functionals and with spin–orbit coupling, in PySCF, 5 runs (1 to 9 atoms): 14 to 1,333 s each on 4 vCPUs (AMD EPYC, Intel Xeon).", "ωB97X-D3(BJ) relaxations of an anion, with its vibrations, and its single points in four functionals and with spin–orbit coupling, in PySCF, 5 runs (1 to 9 atoms): 13 to 1,774 s each on 4 vCPUs (AMD EPYC).", "CCSD(T) in a quadruple-zeta basis, in PySCF, 6 runs (1 to 3 atoms): 6 to 10 s each on 4 vCPUs (AMD EPYC)."]}